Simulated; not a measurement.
{"formula": "GaF3", "space_group": "R-3c", "property": "relaxed structure and ground state", "method": {"name": "BLYP", "program": "dft", "in_general": "The crystal is relaxed with density functional theory in a plane-wave PAW code, using BLYP, a GGA functional, with spin. DFT starts from a learned potential's guess (PET-MAD or PET-OMat) where that lies near the starting structure, and from the starting structure too where the guess goes far. A few collinear magnetic orders are tried wherever a moment survives, and the relaxation keeps the starting symmetry unless such an order lowers it. All this is at 0 K, for perfectly ordered crystals, without zero-point energy, spin–orbit coupling, a Hubbard U or long-range dispersion forces."}, "values": {"volume_Å3_per_atom": 12.98, "density_g_per_cm3": 4.05, "formation_energy_eV_per_atom": -2.623, "band_gap_eV": 4.45, "least_direct_gap_eV": 4.45, "magnetic_order": "none"}, "structure": {"cell": {"a": 5.198, "c": 13.315}, "sites": [["Ga", "6b", 0, 0, 0], ["F", "18e", 0.4058, 0, 0.25]], "relaxed_in": "BLYP", "starting_structure": "a measured one from the Crystallography Open Database", "before_relaxation": {"space_group": "R-3c", "cell": {"a": 5.012, "c": 12.99}, "sites": [["Ga", "6b", 0, 0, 0], ["F", "18e", 0.3924, 0, 0.25]]}}, "measured": ["Measured at an unlisted temperature: a = 5.012 Å and c = 12.990 Å (Zeitschrift für Kristallographie - New Crystal Structures 216, 18, 2001; COD 8100893). The relaxed volume is 10.2% larger. In the measured cell, the relaxed fractional coordinates put every atom within 0.07 Å of its measured place."], "notes_on_the_results": {"notes": ["Relaxed GaF₃: space group R-3c, 8 atoms in the primitive cell, 12.98 Å³ per atom, 4.05 g/cm³", "Neighbours: Ga has 6 F at 1.93 Å [GaF₆ octahedron]. F has 2 Ga at 1.93 Å (151° apart). The shortest Ga–Ga distance is 3.73 Å.", "Formation energy: −2.623 eV per atom, from α-Ga (space group Cmce) and F₂ molecules.", "Magnetism: no moments survive from a start with parallel spins.", "Band gap (BLYP): 4.45 eV, direct, at Γ."]}, "run_times": {"this_calculation": ["BLYP single point, 2 runs (8 atoms): 5 s (7×7×7 k-mesh) and 6 s (100 k-points, spin-polarised) on 4 vCPUs.", "BLYP relaxation (8 atoms, 100 k-points, 8 steps): 12 s on 4 vCPUs (AMD EPYC).", "BLYP single point with band energies, 2 runs (8 atoms, 108 k-points): 1 s (bands at 3 k-points) and 8 s (bands at 65 k-points) on 4 vCPUs.", "Together these used 2.1 vCPU-minutes."]}}